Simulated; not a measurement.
{"formula": "VFe6Pd12", "space_group": "R-3", "property": "magnetocrystalline anisotropy and orbital moments", "method": {"name": "r²SCAN with spin–orbit coupling, in the projected form, by second variation, summed by tetrahedra, without the spins' canting", "program": "dft", "known_error": "On 20 ferromagnetic metals in our tests, given their measured structures and orders, it had the measured easy direction for 16 and the anisotropy constant within a factor of two for 10, but another order can reverse its sign. r²SCAN has no unique form for spins that can tilt. On 60 random magnets with small cells, in the DFT code but with smearing, older PAW data and coarser k-meshes, the spin–orbit part in its multicollinear form, which we trust less, differed from the projected form's by a median of 21%, and had the other sign for 6."}, "notes": ["In the calculated order, spins are parallel out to 2.83 Å, and opposed in all of the Fe–V pairs at 3.85 Å and in none of the Fe–Fe pairs at 4.62 Å. The real crystal's pattern can be another.", "Spin–orbit coupling is added to the collinear state by second variation. In r²SCAN the spin moments within atomic spheres are V −1.91, Fe 3.34, Pd1 0.28, Pd2 0.29 μB. The magnetic atoms are taken to be those of V and Fe.", "The anisotropy is for 0 K, and includes the dipolar energy. We haven't tested the orbital moments against measurements.", "An element's sites are numbered as they come in the structure.", "The remaining notes are on the crystal's structure and ground state.", "r²SCAN puts the magnetic metals Cr, Fe and Co too low in energy beside many of their compounds, so one that has been made can seem unstable, most of all where that element is among its competing phases.", "r²SCAN can give a metal moments that are too large, or that the real one lacks, and can choose the wrong order."], "structure": {"cell": {"a": 11.864, "c": 6.625}, "sites": [["V", "3a", 0, 0, 0], ["Fe", "18f", 0.0299, 0.2788, 0.3344], ["Pd", "18f", 0.0095, 0.139, 0.6653], ["Pd", "18f", 0.0673, 0.5575, 0.6723]], "relaxed_in": "r²SCAN", "starting_structure": "a calculated one from the Alexandria database"}, "values": {"anisotropy_constant_MJ_per_m3": -0.3, "anisotropy_energy_meV_per_magnetic_atom": -0.072, "easy_plane_at_right_angles_to": "c", "direction_is_clear_of_the_k_point_error": true, "field_that_turns_it_out_of_the_plane_T": 0.85, "spin_magnetisation_T": 0.89, "orbital_moments_μB": {"spins along c": {"V": -0.005, "Fe": 0.052, "Pd1": 0.028, "Pd2": 0.03}, "spins along a": {"V": 0.002, "Fe": 0.063, "Pd1": 0.028, "Pd2": 0.03}}}, "ground_state": {"method": "r²SCAN", "program": "dft", "energy_above_hull_meV_per_atom": 38, "magnetic_order": "ferrimagnetic"}, "notes_on_the_results": {"notes": ["The spins lie in the plane at right angles to c. Along c they cost 0.072 meV per magnetic atom more, so K = −0.299 MJ/m³, to within about 0.019 from the k-points and how they are summed.", "In meV per magnetic atom, the energy along a less that along c is made of −0.092 from spin–orbit coupling in second variation with smearing, −0.001 from removing the smearing and +0.022 from the dipolar fields between the atoms (without a sample's shape). Half the change in each element's spin–orbit energy is V +0.011, Fe −0.109, Pd +0.007. That splits what two elements cause together equally between them, and would add up to the first part if second order were exact.", "Orbital moments are means over a site's atoms, projected on orthogonalised (Löwdin) atomic orbitals, in second variation, and positive where parallel to the atom's spin.", "As a magnet it has no easy axis, and so no magnetic hardness.", "The dipolar part is summed over the spin density of the run without spin–orbit coupling. It leaves out each atom's field on itself, taking an atom to be all the points that lie nearest to it. With touching spheres as the atoms, it would be +0.021 meV per magnetic atom, in place of +0.022.", "In its projected form, r²SCAN sees the spin density only along the direction that is being tested, so a tilt of the spins away from that direction has no exchange field. Symmetry lets the spins cant when they lie along some of these directions. The projected form leaves out the energy of that canting, which can exceed the whole anisotropy, and reverse its sign.", "The finest k-mesh has 1,400 points. The directions' energies are summed on it by tetrahedra, which have no smearing but converge more slowly with the k-mesh. The density, the spin and orbital moments and the elements' shares have a Gaussian smearing of 0.1 eV. The PAW data and the cutoff, of 561 eV, are the defaults of the DFT code."]}, "run_times": {"this_property": ["r²SCAN single point (19 atoms, 175 k-points, spin-polarised): 55 s on 8 vCPUs (Intel Xeon).", "NumPy and SciPy, dipolar sum over the spin density: 11 s on 8 vCPUs (Intel Xeon).", "r²SCAN single point with force-theorem magnetic anisotropy, continued from the converged state (19 atoms, 175 k-points, 1,400-point k-mesh for the non-self-consistent bands, spin-polarised): 10 min on 8 vCPUs (Intel Xeon).", "Together these used 89 vCPU-minutes."]}}